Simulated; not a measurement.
{"layers_of": "CO", "formula": "CO", "series": "Only the coverage changes.", "face": "CoAl(110)", "about": "Part of a network of reactions for the thermal atomic layer deposition of CoAl on itself. The slab was cut from the crystal at rev-vdW-DF2's lattice (a = 2.839 Å), and is 6.2 Å thick, with its lowest 50% of atoms held and Al and Co outermost. It's the face that NiAl and RhAl have lowest in rev-vdW-DF2, and its surface energy is 5% above that of CoAl's own lowest, (210), at the middle of the film's range of chemical potentials. In rev-vdW-DF2's tests of this slab with Cl, CO and an adatom, a finer k-mesh than the energies' moved an energy of adsorption by up to 0.02 eV (0.8%), a wider cell (where the site was the same) by 0.006 eV (0.3%), and more held layers by 0.04 eV (1.9%), where the percentages are of those energies' mean size. The clean slab has no moment in rev-vdW-DF2, but r²SCAN+rVV10 has a magnetic state that is 41 meV an atom lower, which isn't used.", "method": "Plane-wave PAW DFT in our DFT code. rev-vdW-DF2 made the structures and vibrations, from starts that learned potentials proposed, and r²SCAN+rVV10, optB88-vdW and RPBE are single points on those structures. optB88-vdW is close kin to rev-vdW-DF2, so their agreement shows little. RPBE has no dispersion, so it binds large fragments too weakly, to the slab and to each other. A star marks what is adsorbed. Energies are electronic, with no zero-point energy unless they say so. PET-MAD ran with D3 dispersion. The slab is Al32Co32, with its lowest 32 atoms held, in a cell of 0.91 nm² by 22.5 Å, with a dipole correction. Its k-mesh is 2×2 shifted for structures and 3×3 shifted for energies, which are extrapolated from a Gaussian smearing of 0.2 eV. Each energy had a search for lower electronic states. rev-vdW-DF2's also tested for a magnet, and the other methods have spin only where it found one. Each layer is the lowest that was found with every copy whole and touching the slab, and with no atom of the slab over about 1.8 Å from its site. It has to repeat with the cell, so an order that doesn't fit is missed. Copies may not come within bonding distance, of about 1.25 single bonds, except by metal, Si or B atoms, or as bare P. Nothing here tests a layer against breaking up, or against a compound of the film.", "known_errors": ["Against 9 binding energies of H, O and small molecules on Ru, Rh and Ir, derived from measurements, the mean absolute error was 0.33 eV (29% of the mean size) in rev-vdW-DF2, 0.49 (43%) in r²SCAN+rVV10, 0.33 (29%) in optB88-vdW and 0.29 (25%) in RPBE. In rev-vdW-DF2, all of them were too strong. RPBE's error is mostly that of NH₃ and two alkanes, which it binds too weakly or not at all. In rev-vdW-DF2, 7 differences between them of over 0.2 eV (0.61 on average) were 25% off, and 100% had the right sign. So rev-vdW-DF2 missed our pass mark (0.2 eV and 25%, with differences under 50% off and 85% right in sign). Trends between faces are barely tested. No measured case had a halogen, a precursor or a large ligand, or was on Mo or a compound.", "Against the 7 densest layers seen in vacuum on Ru and Rh, the mean absolute error was 0.10 of a layer (17% of the mean size) in rev-vdW-DF2, 0.14 (23%) in r²SCAN+rVV10, 0.10 (17%) in optB88-vdW and 0.08 (14%) in RPBE. Ours end where one more molecule binds by under 30 kT, partly at assumed temperatures, and Cl's and Br's were 56% and 31% too dense in rev-vdW-DF2, though slow sticking may limit the measured ones. Against 2 measured falls of binding with coverage on Ru, the mean absolute error was 0.18 eV (41% of the mean size) in rev-vdW-DF2, 0.15 (34%) in r²SCAN+rVV10, 0.18 (40%) in optB88-vdW and 0.07 (16%) in RPBE. So rev-vdW-DF2 met our pass mark (20% in the layers, and 0.2 eV and 50% in the falls). No measured case was of a large ligand, or on Mo or a compound.", "For 42 random fragments and faces, a search twice as long from another seed differed by 0.010 eV a copy on average over 216 counts (4% of their mean change with coverage), and 0.24 at worst, where no atom of the slab had moved by over 0.8 Å. Where one had, it was 0.037 eV a copy on average over 69 counts (11% of their mean change with coverage), and 0.23 at worst.", "In 54 random cases with no spin in the narrower cells, VASP's r²SCAN+rVV10 gave the changes in a copy's mean energy with coverage within 0.011 eV of this program's on average (2.4% of their mean size), and 0.05 eV at worst."], "search": "At each count the learned potential PET-MAD began 64 to 96 relaxations, of ordered and random arrangements and of changes to the lowest. Another learned potential also ranked the lowest, with short anneals. DFT relaxed up to 4 of each count, and a lower one may exist.", "reaction": "CO(g) → CO*", "how_to_read": "A further copy's energy is the mean for those added since the row before. Structures have z from the clean slab's highest atom. Only the last listed copy vibrates, with everything else still, and it needn't be a typical one.", "clean_face_in_rev-vdW-DF2": {"sides_Å": [[9.83, 0.0], [-3.28, 9.27]], "repeats_of_its_smallest_cell": 8, "work_function_eV": 5.0, "highest_atoms_Å": "Al 4.92 6.95 -2.12; Al 0.00 6.95 -2.12; Al 3.28 4.64 -2.12; Al 6.56 2.32 -2.12; Al -1.64 4.64 -2.12; Al 1.64 2.32 -2.12; Al 1.64 9.27 -2.12; Al -3.28 9.27 -2.12; Co 5.74 4.64 -2.14; Co 0.82 4.64 -2.14; Co 4.10 2.32 -2.14; Co 4.10 9.27 -2.14; Co -0.82 2.32 -2.14; Co -0.82 9.27 -2.14; Co 2.46 6.95 -2.14; Co -2.46 6.95 -2.14; Al 6.56 5.80 0.00; Al 1.64 5.79 0.00; Al 4.92 3.48 0.00; Al 8.19 1.16 0.00; Al 0.00 3.48 0.00; Al 3.28 1.16 0.00; Al 3.28 8.11 0.00; Al -1.64 8.11 0.00; Co 4.10 5.80 -0.20; Co -0.82 5.80 -0.20; Co 2.46 3.48 -0.20; Co 5.74 1.16 -0.20; Co 7.37 3.48 -0.20; Co 0.82 1.16 -0.20; Co 0.82 8.11 -0.20; Co 5.73 8.11 -0.20"}, "layers": [{"copies": 1, "per_nm²": 1.1, "each_further_copy_eV": {"rev-vdW-DF2": -2.3, "r²SCAN+rVV10": -2.53, "optB88-vdW": -2.23, "RPBE": -1.9, "range": "0.63 eV, 28% of their mean size (0.30 eV without RPBE)", "signs": "agree"}, "in_rev-vdW-DF2": {"copies_by_their_bonds": {"C to 1 Co": 1}, "bonds_to_the_slab_Å": {"C–Co": "1.73"}, "mean_bader_charge_e": -0.33, "work_function_eV": 5.23, "largest_move_of_a_slab_atom_Å": 0.15, "the_last_copy's_wavenumbers_cm-1": "56 66 432 436 455 1956", "structure_Å": "C 5.74 1.16 1.68; O 5.74 1.15 2.84"}}, {"copies": 4, "per_nm²": 4.4, "each_further_copy_eV": {"rev-vdW-DF2": -2.3, "r²SCAN+rVV10": -2.53, "optB88-vdW": -2.23, "RPBE": -1.88, "range": "0.65 eV, 29% of their mean size (0.30 eV without RPBE)", "signs": "agree"}, "mean_of_all_copies_eV": {"rev-vdW-DF2": -2.3, "r²SCAN+rVV10": -2.53, "optB88-vdW": -2.23, "RPBE": -1.89}, "in_rev-vdW-DF2": {"copies_by_their_bonds": {"C to 1 Co": 4}, "bonds_to_the_slab_Å": {"C–Co": "1.73"}, "to_the_nearest_other_copy_Å": "3.96 to 4.02", "mean_bader_charge_e": -0.31, "work_function_eV": 5.67, "largest_move_of_a_slab_atom_Å": 0.14, "the_last_copy's_wavenumbers_cm-1": "58 61 430 434 457 1962", "structure_Å": "C 4.08 5.81 1.67; O 4.06 5.83 2.83; C 0.82 1.16 1.67; O 0.83 1.16 2.83; C 7.37 3.50 1.67; O 7.37 3.52 2.83; C 0.83 8.12 1.67; O 0.83 8.12 2.83"}}, {"copies": 6, "per_nm²": 6.6, "each_further_copy_eV": {"rev-vdW-DF2": -2.08, "r²SCAN+rVV10": -2.31, "optB88-vdW": -2.02, "RPBE": -1.58, "range": "0.73 eV, 37% of their mean size (0.29 eV without RPBE)", "signs": "agree"}, "mean_of_all_copies_eV": {"rev-vdW-DF2": -2.23, "r²SCAN+rVV10": -2.46, "optB88-vdW": -2.16, "RPBE": -1.79}, "in_rev-vdW-DF2": {"copies_by_their_bonds": {"C to 1 Co": 6}, "bonds_to_the_slab_Å": {"C–Co": "1.74 to 1.75"}, "to_the_nearest_other_copy_Å": "3.18", "mean_bader_charge_e": -0.31, "work_function_eV": 5.87, "largest_move_of_a_slab_atom_Å": 0.15, "the_last_copy's_wavenumbers_cm-1": "62 92 432 442 455 1967", "structure_Å": "C 7.19 3.19 1.65; O 7.10 3.05 2.80; C 1.03 8.38 1.65; O 1.13 8.51 2.80; C 5.79 8.07 1.69; O 5.83 8.04 2.85; C 3.89 5.52 1.65; O 3.79 5.39 2.80; C 1.01 1.44 1.65; O 1.10 1.57 2.80; C -0.87 5.83 1.69; O -0.90 5.85 2.85"}}, {"copies": 8, "per_nm²": 8.8, "each_further_copy_eV": {"rev-vdW-DF2": -1.72, "r²SCAN+rVV10": -1.99, "optB88-vdW": -1.67, "RPBE": -1.08, "range": "0.91 eV, 56% of their mean size (0.32 eV without RPBE)", "signs": "agree"}, "mean_of_all_copies_eV": {"rev-vdW-DF2": -2.1, "r²SCAN+rVV10": -2.34, "optB88-vdW": -2.04, "RPBE": -1.61}, "in_rev-vdW-DF2": {"copies_by_their_bonds": {"C to 1 Co": 8}, "bonds_to_the_slab_Å": {"C–Co": "1.75"}, "to_the_nearest_other_copy_Å": "2.86", "mean_bader_charge_e": -0.3, "work_function_eV": 5.98, "largest_move_of_a_slab_atom_Å": 0.12, "the_last_copy's_wavenumbers_cm-1": "58 158 424 438 475 1967", "structure_Å": "C 5.61 8.20 1.66; O 5.52 8.27 2.81; C 0.94 1.07 1.66; O 1.04 1.00 2.81; C 5.87 1.07 1.66; O 5.96 1.00 2.81; C 2.33 3.56 1.66; O 2.24 3.63 2.81; C 4.22 5.70 1.66; O 4.32 5.64 2.81; C 7.24 3.57 1.66; O 7.15 3.64 2.81; C 0.69 8.20 1.66; O 0.59 8.27 2.81; C -0.69 5.70 1.66; O -0.59 5.63 2.81"}}, {"copies": 9, "per_nm²": 9.9, "each_further_copy_eV": {"rev-vdW-DF2": -0.28, "r²SCAN+rVV10": -0.32, "optB88-vdW": -0.32, "RPBE": 0.34, "range": "0.66 eV, 210% of their mean size (0.04 eV without RPBE)", "signs": "differ, but only by RPBE's"}, "mean_of_all_copies_eV": {"rev-vdW-DF2": -1.9, "r²SCAN+rVV10": -2.12, "optB88-vdW": -1.85, "RPBE": -1.39}, "in_rev-vdW-DF2": {"copies_by_their_bonds": {"C to 1 Co": 8, "C to 1 Al": 1}, "bonds_to_the_slab_Å": {"C–Al": "2.08", "C–Co": "1.75"}, "to_the_nearest_other_copy_Å": "2.85 to 2.89", "mean_bader_charge_e": -0.31, "work_function_eV": 5.91, "largest_move_of_a_slab_atom_Å": 0.16, "the_last_copy_is_bonded": "C to 1 Al", "the_last_copy's_wavenumbers_cm-1": "73 112 214 330 383 2060", "structure_Å": "C 5.63 8.21 1.64; O 5.56 8.28 2.80; C 1.15 0.89 1.62; O 1.37 0.71 2.75; C 5.87 1.09 1.64; O 5.96 1.05 2.80; C 2.82 3.26 1.62; O 3.06 3.12 2.75; C 3.97 5.86 1.64; O 3.88 5.91 2.80; C 7.00 3.70 1.62; O 6.75 3.85 2.74; C 0.92 8.02 1.64; O 1.00 7.96 2.80; C -1.15 6.07 1.62; O -1.36 6.25 2.75; C -0.01 3.47 2.19; O -0.02 3.46 3.33"}}, {"copies": 10, "per_nm²": 11.0, "each_further_copy_eV": {"rev-vdW-DF2": -0.24, "r²SCAN+rVV10": -0.32, "optB88-vdW": -0.27, "RPBE": 0.5, "range": "0.82 eV, 247% of their mean size (0.08 eV without RPBE)", "signs": "differ, but only by RPBE's"}, "mean_of_all_copies_eV": {"rev-vdW-DF2": -1.73, "r²SCAN+rVV10": -1.94, "optB88-vdW": -1.69, "RPBE": -1.2}, "in_rev-vdW-DF2": {"copies_by_their_bonds": {"C to 1 Co": 8, "C to 1 Al": 2}, "bonds_to_the_slab_Å": {"C–Al": "2.07", "C–Co": "1.75"}, "to_the_nearest_other_copy_Å": "2.80 to 2.91", "mean_bader_charge_e": -0.32, "work_function_eV": 5.88, "largest_move_of_a_slab_atom_Å": 0.18, "the_last_copy_is_bonded": "C to 1 Al", "the_last_copy's_wavenumbers_cm-1": "109 123 219 340 387 2048", "structure_Å": "C 0.63 8.24 1.63; O 0.51 8.33 2.77; C 1.00 1.03 1.63; O 1.12 0.94 2.78; C 4.87 3.40 2.16; O 4.83 3.34 3.30; C 2.13 3.62 1.61; O 1.92 3.70 2.75; C 5.99 0.89 1.61; O 6.14 0.72 2.75; C 5.50 8.35 1.61; O 5.36 8.50 2.76; C -0.51 5.65 1.61; O -0.31 5.57 2.75; C 7.76 3.19 1.61; O 8.00 3.02 2.73; C 3.71 6.06 1.61; O 3.47 6.22 2.73; C 6.58 5.82 2.16; O 6.60 5.83 3.30"}}, {"copies": 12, "per_nm²": 13.2, "each_further_copy_eV": {"rev-vdW-DF2": -0.15, "r²SCAN+rVV10": -0.24, "optB88-vdW": -0.17, "RPBE": 0.69, "range": "0.93 eV, 298% of their mean size (0.09 eV without RPBE)", "signs": "differ, but only by RPBE's"}, "mean_of_all_copies_eV": {"rev-vdW-DF2": -1.47, "r²SCAN+rVV10": -1.65, "optB88-vdW": -1.44, "RPBE": -0.89}, "in_rev-vdW-DF2": {"copies_by_their_bonds": {"C to 1 Co": 8, "C to 1 Al": 4}, "bonds_to_the_slab_Å": {"C–Al": "2.06", "C–Co": "1.74"}, "to_the_nearest_other_copy_Å": "2.80 to 2.84", "mean_bader_charge_e": -0.33, "work_function_eV": 5.88, "largest_move_of_a_slab_atom_Å": 0.21, "the_last_copy_is_bonded": "C to 1 Al", "the_last_copy's_wavenumbers_cm-1": "130 174 230 360 394 2036", "structure_Å": "C 5.42 8.34 1.58; O 5.24 8.47 2.72; C 0.50 1.39 1.58; O 0.32 1.52 2.72; C 6.05 0.94 1.58; O 6.23 0.82 2.72; C 2.14 3.71 1.58; O 1.96 3.84 2.72; C 3.78 6.03 1.58; O 3.60 6.16 2.72; C 7.69 3.26 1.58; O 7.87 3.14 2.72; C 1.14 7.89 1.58; O 1.31 7.77 2.72; C -0.50 5.58 1.58; O -0.33 5.46 2.72; C 6.56 5.80 2.13; O 6.55 5.81 3.27; C 3.28 1.17 2.13; O 3.28 1.17 3.27; C 4.92 3.48 2.13; O 4.91 3.49 3.27; C -1.64 8.12 2.12; O -1.64 8.12 3.27"}}, {"copies": 13, "per_nm²": 14.3, "each_further_copy_eV": {"rev-vdW-DF2": 2.71, "r²SCAN+rVV10": 2.88, "optB88-vdW": 2.93, "RPBE": 3.91, "range": "1.20 eV, 39% of their mean size (0.22 eV without RPBE)", "signs": "agree"}, "mean_of_all_copies_eV": {"rev-vdW-DF2": -1.15, "r²SCAN+rVV10": -1.3, "optB88-vdW": -1.1, "RPBE": -0.52}, "in_rev-vdW-DF2": {"copies_by_their_bonds": {"C to 1 Al and 1 Co": 4, "C to 1 Co": 4, "C to 1 Al": 3, "C to 1 Al and 2 Co": 2}, "bonds_to_the_slab_Å": {"C–Al": "2.06 to 2.48", "C–Co": "1.74 to 2.02"}, "to_the_nearest_other_copy_Å": "2.33 to 2.80", "mean_bader_charge_e": -0.37, "work_function_eV": 6.03, "largest_move_of_a_slab_atom_Å": 0.37, "the_last_copy_is_bonded": "C to 1 Al and 1 Co", "the_last_copy's_wavenumbers_cm-1": "177 225 410 437 485 1974", "structure_Å": "C -0.13 3.29 2.07; O -0.20 3.21 3.20; C 9.27 0.41 1.36; O 9.17 0.48 2.54; C 6.83 4.21 1.68; O 6.64 4.43 2.79; C 2.62 3.40 1.56; O 2.73 3.35 2.72; C 0.66 8.19 1.56; O 0.55 8.23 2.72; C 3.41 8.30 2.07; O 3.48 8.39 3.20; C -0.95 5.93 1.56; O -1.03 6.03 2.71; C 4.22 5.66 1.56; O 4.30 5.56 2.72; C 1.69 0.88 1.68; O 1.96 0.77 2.80; C 7.12 1.92 1.36; O 7.22 1.85 2.54; C 1.64 5.79 2.23; O 1.63 5.79 3.36; C 4.87 1.43 1.68; O 4.60 1.54 2.80; C 6.28 7.39 1.68; O 6.46 7.17 2.79"}}, {"copies": 14, "per_nm²": 15.4, "each_further_copy_eV": {"rev-vdW-DF2": 0.89, "r²SCAN+rVV10": 0.55, "optB88-vdW": 0.76, "RPBE": 1.8, "range": "1.25 eV, 125% of their mean size (0.34 eV without RPBE)", "signs": "agree"}, "mean_of_all_copies_eV": {"rev-vdW-DF2": -1.0, "r²SCAN+rVV10": -1.17, "optB88-vdW": -0.97, "RPBE": -0.35}, "in_rev-vdW-DF2": {"copies_by_their_bonds": {"C to 1 Al": 6, "C to 1 Co": 6, "C to 1 Al and 1 Co": 2}, "bonds_to_the_slab_Å": {"C–Al": "2.11 to 2.50", "C–Co": "1.72 to 1.74"}, "to_the_nearest_other_copy_Å": "2.50 to 2.60", "mean_bader_charge_e": -0.34, "work_function_eV": 5.72, "largest_move_of_a_slab_atom_Å": 0.23, "the_last_copy_is_bonded": "C to 1 Al", "the_last_copy's_wavenumbers_cm-1": "160 187 249 373 412 2041", "structure_Å": "C 5.10 1.16 1.46; O 4.75 1.14 2.57; C 4.71 3.62 2.23; O 4.52 3.73 3.34; C 0.18 1.16 1.46; O -0.16 1.14 2.57; C 3.68 8.74 2.06; O 3.90 9.14 3.10; C -0.81 6.09 1.56; O -0.77 6.29 2.71; C 6.08 7.92 1.56; O 6.26 7.84 2.71; C 4.11 6.09 1.56; O 4.15 6.29 2.71; C 1.17 7.92 1.56; O 1.34 7.84 2.71; C 2.35 2.85 1.49; O 2.27 2.51 2.61; C -1.24 8.74 2.06; O -1.01 9.14 3.10; C 1.74 5.38 2.13; O 1.88 5.15 3.24; C 7.26 2.85 1.49; O 7.19 2.51 2.61; C -0.20 3.62 2.22; O -0.39 3.73 3.34; C 6.66 5.38 2.13; O 6.80 5.14 3.24"}}], "denser_layers": "The search stopped once further copies bound over 3.5 eV more weakly than a lone one on PET-MAD. Beyond 12 in the cell further copies are unbound against CO(g) in every method, so those rows are forced packings. A real layer may saturate well before that.", "unevenness": "In rev-vdW-DF2 these counts lie above patches of a thinner and a denser layer: 13 (0.91 eV a cell). Either the copies gather into islands, or the cell or the search missed a lower arrangement.", "lower_structures": ["In rev-vdW-DF2, with 13 in the cell, a start in which a copy rose out of contact with the slab ended 1.46 eV a cell lower, so that layer is at best metastable.", "In rev-vdW-DF2, with 14 in the cell, a start in which a copy rose out of contact with the slab ended 1.36 eV a cell lower, so that layer is at best metastable."], "whether_the_methods_agree_on_further_copies": {"margin_eV": 0.05, "on_each_member's_sign": {"agree": 6, "disagree": 3}, "on_each_pair's_order": {"agree": 34, "disagree": 0, "too_close_to_tell": 2}}, "doubts": ["Some of these results are doubtful; see the notes after them."], "notes_on_the_results": {"doubts": ["The layer of 4 had the program's warning on its electronic state: unconfirmed nonmagnetic state."]}, "run_times": ["a search for a fragment's layers with the learned potential PET-MAD (92 atoms): 2,304 s on 16 vCPUs (AMD EPYC).", "anneals by molecular dynamics, and relaxations with a learned potential, and not DFT, 9 runs (66 to 92 atoms): 84 to 177 s each on one shared H100.", "relaxations with a learned potential, and not DFT, 9 runs (66 to 92 atoms): 2 to 6 s each on one shared H100.", "rev-vdW-DF2 relaxation of a slab in our DFT code, 32 runs (64 to 92 atoms): 17 to 281 s each on 16 vCPUs (AMD EPYC).", "rev-vdW-DF2 single point on a slab in our DFT code, with a search for lower electronic states, 11 runs (64 to 92 atoms): 11 to 1,048 s each on 16 vCPUs (AMD EPYC, Intel Xeon).", "r²SCAN+rVV10 single point on a slab in our DFT code, with a search for lower electronic states, 10 runs (64 to 92 atoms): 62 to 142 s each on 16 vCPUs (AMD EPYC).", "optB88-vdW single point on a slab in our DFT code, with a search for lower electronic states, 10 runs (64 to 92 atoms): 23 to 52 s each on 16 vCPUs (AMD EPYC).", "RPBE single point on a slab in our DFT code, with a search for lower electronic states, 10 runs (64 to 92 atoms): 15 to 37 s each on 16 vCPUs (AMD EPYC).", "rev-vdW-DF2 force constants of an adsorbate by finite differences in our DFT code, 9 runs (66 to 92 atoms): 124 to 179 s each on 16 vCPUs (AMD EPYC)."]}